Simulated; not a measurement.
{"formula": "BaSrW2O8", "space_group": "I-4m2", "property": "band gap", "method": {"name": "HSE06, without phonons or spin–orbit coupling, but for the values that name the coupling", "program": "dft"}, "notes": ["The change that spin–orbit coupling makes to the gap is from HSE06 made self-consistent with it.", "Coordinates of k are in the reciprocal axes of the conventional cell."], "structure": {"cell": {"a": 7.871, "c": 7.028}, "sites": [["Ba", "2a", 0, 0, 0], ["Sr", "2c", 0, 0.5, 0.25], ["W", "2b", 0, 0, 0.5], ["W", "2d", 0, 0.5, 0.75], ["O", "8i", 0.181, 0, 0.6524], ["O", "8i", 0.3242, 0, 0.0914]], "relaxed_in": "r²SCAN", "starting_structure": "a calculated one from the Alexandria database"}, "values": {"band_gap_eV": 6.12, "gap_type": "indirect, but nearly direct", "valence_top_at": "zone-boundary point k = (0.5, 0, 0.5)", "conduction_bottom_at": "Γ", "least_direct_gap_eV": 6.15, "least_direct_gap_at": "Γ", "band_gap_with_spin_orbit_eV": 6.11, "least_direct_gap_with_spin_orbit_eV": 6.14}, "ground_state": {"method": "r²SCAN", "program": "dft", "energy_above_hull_meV_per_atom": 58, "band_gap_eV": 5.04, "band_gap_with_spin_orbit_eV": 5.03, "magnetic_order": "none"}, "notes_on_the_results": {"on_the_method": {"known_error": "In our tests on 35 oxides of early transition metals to which it gave over 4 eV, HSE06's gap was always wider than the measured one, mostly an edge of absorption, by 1.0 eV on average."}}, "run_times": {"this_property": ["HSE06 single point with band energies, 2 runs (12 atoms, 3×3×3 k-mesh): 10 s (bands at 1 k-point) and 12 s (bands at 4 k-points) on 16 vCPUs (AMD EPYC).", "HSE06+SOC single point with band energies (12 atoms, 3×3×3 k-mesh, bands at 1 k-point): 55 s on 16 vCPUs (AMD EPYC).", "Together these used 21 vCPU-minutes."]}}